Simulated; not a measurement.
{"formula": "Ba2ScPd7P3", "space_group": "I-4m2", "property": "relaxed structure and formation energy", "method": {"name": "r²SCAN", "program": "dft", "known_error": "On compounds other than oxides and halides in our tests, it missed measured formation enthalpies by 0.06 eV per atom and volumes by 1.6% on average. Its competing phases and elements may have used any of our builds. Put on one zero, their energies agreed within 0.13 meV per atom in nine of ten, but about one magnetic run in fifty ended in another state."}, "notes": ["A learned potential took the relaxation's first steps, and DFT finished it. No distortion of lower symmetry was looked for, except any that an order of spins or orbitals brings, so the crystal may be unstable against one.", "The hull is built from a list of measured and predicted phases of these elements, in the same method. Most of those were relaxed by a learned potential and then loosely by DFT, which in a few left the potential's cell as it was.", "In our tests the cohesive energies of 22 transition metals missed by 0.4 eV per atom on average, and a compound carries its elements' errors in proportion.", "The states at the Fermi level are averaged over about 0.1 eV.", "A label such as Pd1 counts that element's sites, in the structure's order.", "Our list of phases has no other structure of this formula, so none was compared."], "structure": {"cell": {"a": 4.253, "c": 27.226}, "sites": [["Ba", "4e", 0, 0, 0.1636], ["Sc", "2a", 0, 0, 0], ["Pd", "2b", 0, 0, 0.5], ["Pd", "4e", 0, 0, 0.2924], ["Pd", "4f", 0, 0.5, 0.0667], ["Pd", "4f", 0, 0.5, 0.5673], ["P", "2c", 0, 0.5, 0.25], ["P", "4e", 0, 0, 0.388]], "relaxed_in": "r²SCAN", "before_relaxation": {"source": "a calculated one, made by putting other elements into a structure from the Materials Project or the Crystallography Open Database and relaxing it with the learned potential PET-OMat", "space_group": "I-4m2", "cell": {"a": 4.235, "c": 28.537}, "sites": [["Ba", "4e", 0, 0, 0.1633], ["Sc", "2a", 0, 0, 0], ["Pd", "2b", 0, 0, 0.5], ["Pd", "4e", 0, 0, 0.2857], ["Pd", "4f", 0, 0.5, 0.0664], ["Pd", "4f", 0, 0.5, 0.5665], ["P", "2c", 0, 0.5, 0.25], ["P", "4e", 0, 0, 0.3926]]}}, "values": {"formation_energy_eV_per_atom": -0.892, "energy_above_hull_meV_per_atom": 60, "cohesive_energy_eV_per_atom": 4.5, "band_gap_eV": 0.0, "states_at_fermi_level_per_eV_per_atom": 0.36, "unenhanced_sommerfeld_coefficient_mJ_per_K2_per_mol_of_atoms": 0.85, "density_g_per_cm3": 7.81, "volume_Å3_per_atom": 18.94, "magnetic_order": "none", "dimensions_of_bonding": 3, "is_polar": false, "nearest_neighbours_Å": {"Pd–P": 2.42, "Pd–Pd": 2.8, "Sc–Pd": 2.8, "Ba–P": 3.17}, "neighbours": {"Ba": "6 P (2 at 3.17 and 4 at 3.32 Å) and 4 Pd at 3.24 Å [BaP₆ trigonal prism]", "Sc": "12 Pd (4 at 2.80, 4 at 2.81 and 4 at 3.01 Å) [cuboctahedron]", "Pd1": "8 Pd (4 at 2.80 and 4 at 2.81 Å), 4 Sc at 3.01 Å and 2 P at 3.05 Å", "Pd2": "3 P (2 at 2.42 and 1 at 2.60 Å) [PdP₃ trigonal plane]", "Pd3 and Pd4": "2 P at 2.45 to 2.46 Å (120° apart), 2 Sc at 2.80 to 2.81 Å and 6 Pd at 2.80 to 3.01 Å", "P1": "4 Pd at 2.42 Å and 4 Ba at 3.17 Å", "P2": "6 Pd (5 at 2.45 to 2.60 and 1 at 3.05 Å) and 4 Ba at 3.32 Å"}, "lowest_mixture_of_other_formulas": [{"formula": "BaPd3P", "space_group": "I4_1md", "share_of_atoms": 0.769, "formation_energy_eV_per_atom": -0.837, "structure_is_from": "OQMD"}, {"formula": "ScPdP", "space_group": "Pnma", "share_of_atoms": 0.231, "formation_energy_eV_per_atom": -1.335, "structure_is_by_analogy": true}], "energy_above_that_mixture_meV_per_atom": 60}, "notes_on_the_results": {"notes": ["Through its 6 P, Ba shares faces with 2 Ba, edges with 2 Ba and 9 Pd, and corners with 8 Ba (Ba–P–Ba 123 to 130°) and 14 Pd. Through its 2 P, Pd1 shares corners with 8 Ba and 10 Pd (Pd–P–Pd 60 to 180°). Through its 3 P, Pd2 shares edges with 5 Ba, and corners with 2 Ba and 11 Pd (Pd–P–Pd 103 to 180°). Through their 2 P, Pd3 and Pd4 each share edges with 2 Ba, and corners with 4 Ba and 10 Pd (Pd–P–Pd 60 to 120°). That count leaves out Sc.", "The formation energy is relative to bcc Ba, hcp Sc (ferromagnetic in r²SCAN, unlike the real metal; the moments lower that metal by about 40 meV per Sc atom), fcc Pd (ferromagnetic in r²SCAN, unlike the real metal; the moments lower that metal by about 10 meV per Pd atom) and black P (measured enthalpies usually start from red P or else from white P, which lies higher).", "No lower state came from starting with parallel spins."]}, "run_times": {"relaxation_and_ground_state": ["The learned potential PET-MAD, first guess at the structure, which DFT may not use (13 atoms): 10 s on 4 vCPUs (Intel Xeon).", "r²SCAN single point, 5 runs (13 atoms): from 30 s (144 k-points, light settings) to 82 s (400 k-points) on 4 vCPUs (Intel Xeon), summing to 4.2 min.", "r²SCAN relaxation, 2 runs (13 atoms): 20 s (144 k-points, 6 steps) and 22 s (400 k-points, 4 steps) on 16 vCPUs (Intel Xeon).", "r²SCAN single point with band energies (13 atoms, 243 k-points, bands at 106 k-points): 32 s on 16 vCPUs (Intel Xeon).", "Together these used 37 vCPU-minutes."]}}